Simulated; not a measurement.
{"material": "amorphous Sn₁₁Te₈₉", "family": "infrared chalcogenide glasses", "design": {"base": "Te", "second": "Sn", "second_percent": 11, "third": null, "third_percent": 0, "fourth": null, "fourth_percent": 0}, "nominal_atomic_percent": {"Sn": 11.0, "Te": 89.0}, "method": "A learned potential (a NEP) cooled 6 melts of about 100 atoms (starting temperature 1200 K) at 0.7 K/ps, under 0.3 GPa, and another, PET-MAD, annealed them. r²SCAN+rVV10 then relaxed each glass's atoms and volume at 0 K. The melts were cooled under a load, which was chosen to bring six trial glasses near their measured densities. So fast a quench leaves more disorder than a real glass has, and the composition may really crystallise or unmix. VASP then calculated the cells in r²SCAN+rVV10 at one k-point, without spin. A cell counts as relaxed if no force is over 0.15 eV/Å. A learned potential proposes how the ions follow a strain or a field, and directions in which it slides are pinned. That can leave one cell's modulus a fifth too high. The moduli are Voigt's averages, an upper bound. Neighbours are counted within 0.4 Å of the sum of their covalent radii but not across four-membered rings, and their means are over the atoms. The mean bond length averages each kind of bond's median. The formation energy is from the elements' crystals and molecules, whose runs had their own cutoff and k-meshes, with no correction. The electrons' responses are plain r²SCAN's. The spectrum is of independent electrons on a finer mesh, with the empty bands raised by HSE06's shift. Tauc's line is fitted where α is 100,000 to 400,000 per cm. The index is at 1550 nm, from that spectrum alone. The index leaves out the defects' absorption, below the Tauc gap or under 0.25 eV in r²SCAN. A nearly gapless cell's index can be a fifth from the others'.", "check_against_measurements": {"summary": "Against measurements on chalcogenide films and glasses, this method's mean error, and its root-mean-square error in a change, were: density 3% low and 4% (32 cases, and 1 with no value); Young's modulus 14% low and 20% (32 cases); index 7% high and 11% (18 cases); dielectric constant κ 4% high and 24% (8 cases, and 2 with no value); Tauc gap 22% low and 29% (27 cases). Over amorphous materials of all sorts, they were 1% high and 2% for 50 bond lengths, and 1% high and 13% for 53 coordination numbers. Between like materials the Tauc gap did no better than predicting no change. There were too few cases to judge dielectric constant κ. No formation energy or thermal conductivity was compared.", "properties": {"density": {"bar": "met", "least_change_taken_as_resolved": "10%"}, "Young's modulus": {"bar": "missed, with an error in a change of 20%, against a bar of 13% and 44% for predicting no change", "least_change_taken_as_resolved": "22%"}, "refractive index": {"bar": "missed, with an error in a change of 11%, against a bar of 3.5% and 22% for predicting no change", "least_change_taken_as_resolved": "13%"}, "mean bond length": {"bar": "missed, with an error in a change of 2.7% among films, against a bar of 2% and 22% for predicting no change", "least_change_taken_as_resolved": "4%"}, "mean coordination number": {"bar": "missed, with an error in a change of 13% (15% among films), against a bar of 10% and 69% for predicting no change", "least_change_taken_as_resolved": "17%"}}, "failed": {"Tauc gap, between like materials": "an error in a change of 29%, against a bar of 9% and 24% for predicting no change"}}, "density_g_per_cm3": {"mean": 5.932, "standard_error": 0.029, "cells": 6}, "youngs_modulus_gpa": {"mean": 22.384, "standard_error": 0.795, "cells": 6}, "refractive_index": {"mean": 5.413, "standard_error": 0.093, "cells": 4}, "mean_coordination": {"mean": 2.673, "standard_error": 0.049, "cells": 6}, "mean_bond_length_angstrom": {"mean": 2.934, "standard_error": 0.017, "cells": 6}, "formation_energy_ev_per_atom": {"mean": 0.056, "standard_error": 0.001, "cells": 6}, "reuss_lower_bound_on_youngs_modulus_gpa": 19.986, "neighbours": {"Sn": {"Te": {"number": 3.879, "median_distance_angstrom": 3.003}}, "Te": {"Sn": {"number": 0.479, "median_distance_angstrom": 3.003}, "Te": {"number": 2.045, "median_distance_angstrom": 2.902}}}, "notes_on_the_results": {"remarks": ["Cell 1 gave no response to a field. Its gap in r²SCAN is under 0.25 eV, which is too narrow for a finite field.", "Cell 2 gave no response to a field. Its gap in r²SCAN is under 0.25 eV, which is too narrow for a finite field.", "Cell 4 gave no response to a field. Its gap in r²SCAN is under 0.25 eV, which is too narrow for a finite field.", "HSE06's highest filled and lowest empty levels at Γ, which may be a defect's, lie 0.29, 0.42, 0.66, 0.31 eV apart in the cells. It puts the six levels on each side of the gap 0.20 eV further apart, on average, than r²SCAN does.", "No Tauc gap is given, since the fitted line ends below the cells' lowest transitions.", "The cells' own indices are 5.666, 5.408, 5.275, 5.412, and those cells' mean density is 5.916 g/cm³.", "These cells' mean spectrum absorbs at the index's wavelength (α is about 100,000 cm⁻¹), so that figure is the real part."]}, "run_times": ["melt and quench on a learned NEP in LAMMPS, and an anneal on PET-MAD-S 1.6, 6 runs (100 atoms): 614 to 825 s each on 4 vCPUs (Intel Xeon).", "r²SCAN+rVV10 relaxation in VASP, 6 runs (100 atoms): 725 to 2,831 s each on 16 vCPUs (AMD EPYC, Intel Xeon).", "r²SCAN response to a field in VASP, with no result, 3 runs: 128 to 144 s each on 16 vCPUs (AMD EPYC).", "r²SCAN+rVV10 elastic constants in VASP, 6 runs (100 atoms): 1,142 to 2,192 s each on 16 vCPUs (AMD EPYC).", "HSE06 levels in VASP, 4 runs (100 atoms): 187 to 392 s each on 16 vCPUs (AMD EPYC).", "r²SCAN optical spectrum in VASP, 4 runs (100 atoms): 408 to 1,029 s each on 16 vCPUs (AMD EPYC, Intel Xeon).", "r²SCAN response to a field in VASP (100 atoms): 5,621 s on 16 vCPUs (AMD EPYC).", "r²SCAN+rVV10 force constants in VASP (100 atoms): 1,184 s on 16 vCPUs (AMD EPYC)."]}